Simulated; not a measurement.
{"formula": "RbCuUSe3", "space_group": "Cmcm", "property": "magnetic ground state among collinear orders", "method": {"name": "r²SCAN+rVV10", "program": "dft", "known_error": "On compounds of Ce, Yb and the actinides in our tests, it told rightly whether a magnet has a net moment or is an antiferromagnet in 29 of 41, and gave moments to 30 of 43 that have no magnetic order. Its competing phases and elements may have used any of our builds. Put on one zero, their energies agreed within 0.13 meV per atom in nine of ten, but about one magnetic run in fifty ended in another state."}, "notes": ["The moments are spins alone, and a site's is that within a sphere whose radius is about 0.4 of its atom's shortest bond.", "A label such as Se1 counts that element's sites, in the structure's order.", "The values with spin–orbit coupling rest on a further run, with no atom moved and the spins started along c. All the others leave it out. A small change in an actinide's spin doesn't show that the coupling matters little.", "A partly filled 5f shell has several states in r²SCAN, and a calculation can end in one that is up to 0.1 eV per atom above the lowest, with another gap and another ranking of the magnetic orders.", "The moments on uranium are the spins alone, without the orbital moment, which opposes the spin and is usually as large or larger. The real moments on uranium, and their order, may be quite different, or they may vanish.", "r²SCAN puts the filled 5f levels of uranium too high and the empty ones too low, so the real gap may be much wider than r²SCAN's.", "With spin–orbit coupling a gap in r²SCAN+rVV10 is usually too narrow, so it needn't be nearer the real one than the gap without."], "caution": "Some of these results are doubtful; see the notes after them.", "values": {"magnetic_order": "ferromagnetic", "kind_of_order_is_decided_in_this_method": false, "net_moment_μB_per_formula_unit": 2.0, "magnetisation_T": 0.14, "site_moments_μB": {"Cu": -0.05, "U": 2.01, "Se1": -0.04, "Se2": -0.04}, "with_spin_orbit": {"sizes_of_spin_moments_μB": {"U": 1.88}, "net_spin_moment_μB_per_formula_unit": 1.9}, "without_it_on_the_same_k_points": {"sizes_of_spin_moments_μB": {"U": 2.01}, "net_spin_moment_μB_per_formula_unit": 2.0}, "list_of_orders": [{"order": "spins opposed in none of the U–U pairs at 4.10 Å, none at 5.36 Å and all at 7.73 Å", "energy_meV_per_magnetic_atom": 0.0}, {"order": "parallel spins", "energy_meV_per_magnetic_atom": 0}, {"order": "spins opposed in all of the U–U pairs at 4.10 Å, none at 5.36 Å and half at 7.73 Å", "energy_meV_per_magnetic_atom": 1.1}, {"order": "spins opposed in none of the U–U pairs at 4.10 Å, half at 5.36 Å and all at 7.73 Å", "energy_meV_per_magnetic_atom": 4.2}, {"order": "spins opposed in none of the U–U pairs at 4.10 Å, all at 5.36 Å and all at 7.73 Å", "energy_meV_per_magnetic_atom": 8.5}]}, "structure": {"cell": {"a": 4.103, "b": 14.897, "c": 10.718}, "sites": [["Rb", "4c", 0, 0.2572, 0.25], ["Cu", "4c", 0, 0.5353, 0.25], ["U", "4a", 0, 0, 0], ["Se", "4c", 0, 0.9402, 0.25], ["Se", "8f", 0, 0.3745, 0.5621]], "relaxed_in": "r²SCAN+rVV10", "starting_structure": "a calculated one from the Open Quantum Materials Database"}, "ground_state": {"method": "r²SCAN+rVV10", "program": "dft", "energy_above_hull_meV_per_atom": 0}, "notes_on_the_results": {"notes": ["By their coarse meshes of k-points, the list's energies can be several meV off.", "The magnetic order is undecided, since the lowest states are too close to rank with confidence. One of them has opposed spins and no net moment, and the values are for another. The pairs that Se bridges at over 140° are U–Se–U at 5.36 Å (143°).", "No state is clearly lower than this one, of those found from ten collinear starts. The list's distances and energies, per U, are from rougher runs with fewer k-points, on the structure relaxed from parallel spins. With the full k-points, and relaxed only where that promised a gain, the best other state lies 0.1 meV per U lower. That is so slight that parallel spins are shown by convention. In the rougher runs, an opposed order at +1.1 meV per U has a gap in r²SCAN+rVV10 that is 0.28 eV wider than parallel spins'. The list leaves out further states, from +4.2 up."]}}